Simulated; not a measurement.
{"formula": "TlS", "space_group": "I4/mcm", "property": "relaxed structure and ground state", "method": {"name": "SCAN", "program": "VASP 6.6.1", "in_general": "The crystal is relaxed with density functional theory in VASP, a plane-wave PAW code, using SCAN, a meta-GGA functional, with spin. DFT starts from a learned potential's guess (PET-MAD or PET-OMat) where that lies near the starting structure, and from the starting structure too where the guess goes far. A few collinear magnetic orders are tried wherever a moment survives, and the relaxation keeps the starting symmetry unless such an order lowers it. All this is at 0 K, for perfectly ordered crystals, without zero-point energy, spin–orbit coupling, a Hubbard U or long-range dispersion forces. VASP gives the energies, forces and stresses, and our own optimiser moves the atoms and the cell, with the stress corrected for the finite cutoff.", "caveats": ["Spin–orbit coupling, which is left out, may narrow or close this gap. In our tests on 202 insulators with thallium, pooled over methods from PBE and r²SCAN to hybrids and G₀W₀, it took 0.15 eV off the gap in the median, and up to 1.0."]}, "values": {"volume_Å3_per_atom": 26.44, "density_g_per_cm3": 7.43, "formation_energy_eV_per_atom": -0.258, "band_gap_eV": 0.76, "least_direct_gap_eV": 1.23, "magnetic_order": "none"}, "structure": {"cell": {"a": 7.843, "c": 6.877}, "sites": [["Tl", "4a", 0, 0, 0.25], ["Tl", "4b", 0, 0.5, 0.25], ["S", "8h", 0.1721, 0.6721, 0]], "relaxed_in": "SCAN", "starting_structure": "a measured one from the Crystallography Open Database", "before_relaxation": {"space_group": "I4/mcm", "cell": {"a": 7.786, "c": 6.8}, "sites": [["Tl", "4a", 0, 0, 0.25], ["Tl", "4b", 0, 0.5, 0.25], ["S", "8h", 0.179, 0.679, 0]]}}, "measured": ["Measured at an unlisted temperature: a = 7.786 Å and c = 6.800 Å (Hahn and Klingler, Zeitschrift für anorganische und allgemeine Chemie 260, 110, 1949; COD 1538054). The relaxed volume is 2.6% larger. In the measured cell, the relaxed fractional coordinates put every atom within 0.08 Å of its measured place."], "notes_on_the_results": {"notes": ["Relaxed TlS: space group I4/mcm, 8 atoms in the primitive cell, 26.44 Å³ per atom, 7.43 g/cm³", "Neighbours: Tl1 has 8 S at 3.38 Å and 2 Tl at 3.44 Å [TlS₈ square antiprism]. Tl2 has 4 S at 2.57 Å [TlS₄ tetrahedron, angles 96 to 117°]. S has 6 Tl (2 at 2.57 and 4 at 3.38 Å, the nearest two 84° apart).", "Formation energy: −0.258 eV per atom, from hcp Tl (space group P6_3/mmc) and orthorhombic S₈ (space group Fddd).", "Magnetism: no moments survive from a start with parallel spins.", "Band gap (SCAN): 0.76 eV, indirect, from the zone-boundary point k = (1, 0, 0) to a point near k = (0.5, 0.5, 0.25). The least direct gap is 1.23 eV, at a point near k = (1, 0, 0.08). Spin–orbit coupling, which is left out, may narrow or close this gap. In our tests on 202 insulators with thallium, pooled over methods from PBE and r²SCAN to hybrids and G₀W₀, it took 0.15 eV off the gap in the median, and up to 1.0. Here k is in the reciprocal axes of the conventional cell."]}, "run_times": {"this_calculation": ["VASP, SCAN single point (8 atoms, 3×3×3 k-mesh, spin-polarised, light settings): 70 s on 4 vCPUs (AMD EPYC).", "The learned potential PET-OMat, finite-difference Hessian to precondition DFT's relaxation, 2 runs (8 atoms): 10 to 12 s each on 4 vCPUs.", "VASP, SCAN relaxation (8 atoms, 3×3×3 k-mesh, 4 steps): 3.0 min on 4 vCPUs (AMD EPYC).", "VASP, SCAN relaxation (8 atoms, 5×5×5 k-mesh, 3 steps): 3.5 min on 16 vCPUs (Intel Xeon).", "VASP, SCAN single point with band energies (8 atoms, 45 k-points, bands at 60 k-points): 4.7 min on 4 vCPUs (AMD EPYC).", "Together these used 92 vCPU-minutes."]}}